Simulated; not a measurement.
{"formula": "In3Ta3O6(BO3)2", "space_group": "P-62m", "property": "piezoelectric response", "method": {"name": "r²SCAN, from the Berry phases and stresses of strained cells, the Born charges and the vibrations at Γ, at 0 K", "program": "dft", "known_error": "In our tests of r²SCAN on three crystals like wurtzite, d₃₃ was 2 to 20% from the measured one, and a soft crystal's coefficients, or those whose electrons' and atoms' parts largely cancel, can be much further off."}, "notes": ["The values leave out spin–orbit coupling.", "The remaining notes are on the crystal's structure and ground state.", "The gap in r²SCAN is typically 20 to 30% too narrow, by our tests."], "values": {"largest_longitudinal_e_C_per_m2": null, "largest_longitudinal_d_pC_per_N": null, "largest_shear_d_pC_per_N": null, "size_of_hydrostatic_d_pC_per_N": null, "largest_longitudinal_g_mV_m_per_N": null, "largest_thickness_coupling_k2_percent": null, "largest_shear_thickness_coupling_k2_percent": null, "largest_clamped_film_e31f_C_per_m2": null, "largest_harvesting_figure_GPa": null, "e_C_per_m2": null, "d_pC_per_N": null}, "structure": {"cell": {"a": 8.85, "c": 3.94}, "sites": [["In", "3f", 0.393, 0, 0], ["Ta", "3g", 0.7522, 0, 0.5], ["B", "2d", "1/3", "2/3", 0.5], ["O", "3f", 0.7414, 0, 0], ["O", "3g", 0.1772, 0, 0.5], ["O", "6k", 0.1917, 0.6909, 0.5]], "relaxed_in": "r²SCAN", "starting_structure": "a calculated one from the Open Quantum Materials Database"}, "ground_state": {"method": "r²SCAN", "program": "dft", "energy_above_hull_meV_per_atom": 117, "magnetic_order": "none"}, "notes_on_the_results": {"notes": ["No reliable coefficients were found. A vibration at Γ is imaginary, at 70i cm⁻¹, so in r²SCAN the crystal would distort, unless zero-point motion or heat holds it. The response to a strain is given only at a minimum. That vibration's kinetic energy is 72% O and 12% In. Moving the atoms along the vibration at 70i cm⁻¹ would lower the space group to P31m."]}, "run_times": {"this_property": ["r²SCAN DFPT Γ-point phonons, permittivity and Born charges with their ground state (20 atoms, 63 k-points, further k-points of its own for the field's response): 1.9 min on 16 vCPUs (Intel Xeon)."]}}